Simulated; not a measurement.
{"formula": "GeSi3", "space_group": "P-4m2", "property": "point defect", "of": {"defect": "Ga on Ge's site"}, "method": {"name": "HSE06 supercell at one k-point, with the atoms relaxed from where r²SCAN left them after a search in PBEsol, and corrected for its size, with r²SCAN's changes of energy in a larger supercell of 96 atoms", "program": "VASP 6.6.1, with our DFT code for the band gap and the permittivities, our DFT code for the step to the valence-band top, and pydefect 0.10.1 for the correction", "known_error": "Only two deep acceptors' levels were checked, which were 0.06 and 0.13 eV deeper than measured; those tests had no larger supercell and no relaxation in the hybrid. Any check of this hybrid's levels against measurement, here or in the notes, used r²SCAN's step from the supercell's highest filled level to the valence-band top. None was repeated with the hybrid's own step, which is used here. That step is calculated in our DFT code, and is taken to be the same in VASP."}, "notes": ["Charges from +1 to −1 were calculated, in a supercell of 48 atoms whose images lie 10.3 Å apart. There, at one mean-value k-point, away from Γ, VASP relaxed six defect structures with PBEsol, and then, with r²SCAN, the best at each charge that the defect held. A relaxation stops, often at its first step in the second functional, once it is predicted to gain under 4 meV more in the first or 8 meV in the second, and that gain is counted. One that runs out of steps may have up to 50 meV left. The size correction (after Kumagai and Oba) uses a static permittivity of 12.3.", "Only the nearest neighbours are listed, so longer bonds may be left out."], "caution": "Some of these results are doubtful; see the notes after them.", "values": {"host_band_gap_eV": 0.93, "stable_charges": [0, -1], "transition_levels": [{"charges": "0/-1", "above_valence_band_eV": null, "below_conduction_band_eV": null}]}, "structure": {"cell": {"a": 3.885, "c": 5.493}, "sites": [["Ge", "1a", 0, 0, 0], ["Si", "1c", 0.5, 0.5, 0.5], ["Si", "2g", 0, 0.5, 0.2549]], "relaxed_in": "r²SCAN", "starting_structure": "an ordered model of a disordered alloy, made by putting other elements into a structure from the Materials Project or the Crystallography Open Database and relaxing it with the learned potential PET-OMat"}, "ground_state": {"method": "r²SCAN", "program": "our DFT code", "energy_above_hull_meV_per_atom": 8, "magnetic_order": "none"}, "notes_on_the_results": {"notes": ["VASP then relaxed the perfect cell and two of the defect's structures in HSE06, on the same lattice. The perfect cell's atoms hardly moved. The valence-band top is the perfect cell's highest level, moved by HSE06's own step from its k-point to the true top, and the gap of 0.9 eV is HSE06's by our DFT code. The step from the perfect cell's highest filled level to the valence-band top is 0.26 eV, by two HSE06 runs in our DFT code on r²SCAN's structures: the perfect supercell at its one k-point, and the crystal's own cell on a k-mesh. Having only one k-point shifts that level, usually downwards through the exact exchange, and counting the step from it cancels that error.", "A carrier is widely spread in the hybrid. In so small a cell its exchange with itself and the size correction then make its level too deep, so that isn't settled. In our tests such acceptors came out 0.15 to 0.35 eV deeper than measured.", "With r²SCAN, VASP also relaxed the states that are stable or nearly so in a larger supercell, of 96 atoms whose images lie 13.5 Å apart, and corrected them likewise. That changed their energies by −0.02 eV at −1. HSE06 wasn't run in that cell, and its energies at those charges are given the same changes.", "As the Fermi level rises through the gap, the defect's charge goes from 0 to −1. (0/−1) isn't settled, and came out 0.18 eV above the valence-band top and 0.74 eV below the conduction-band bottom. No positive state was found to be stable in the gap.", "Counting from the valence-band top, the study from r²SCAN's energies, in the same gap, has (0/−1) shallow, about 0.027 eV from the valence-band top by a hydrogen-like model.", "At a charge of −1, it has 4 Si at 2.39 Å, where Ge had 4 Si at 2.39 Å. At a charge of 0, with one unpaired electron and 43% of the atoms' spin on one Ga, four Si and three Ge, it has 4 Si at 2.38 to 2.41 Å, where Ge had 4 Si at 2.39 Å.", "The defect's own relaxation in HSE06 gained 0.00 eV at 0 and 0.00 eV at −1. At a charge of 0 a carrier has a wide orbital, which in so small a cell gains up to 0.13 eV too much by exchange with itself, so it may be bound that much less.", "The following capture's numbers are only for information, and aren't settled, since its level isn't. At a charge of 0 the defect can capture an electron from the conduction-band bottom, which frees 0.74 eV. The atoms then move, by 0.5 amu^½ Å in mass-weighted distance, and give 0.05 eV to phonons, so the emission peaks at 0.70 eV. They relax too little within the cell for the phonons' energy to be told from noise, but by a classical estimate the band is 0.11 eV wide at half its height at 300 K. As it came, that energy is 52 meV, for a Huang–Rhys factor of 0.9, which is only for information. The two states' parabolas cross 2.7 eV up, which is the classical barrier to capture without light. Any error in HSE06's gap passes into these energies.", "The remaining notes are on the crystal's structure and ground state.", "At its size, the gap in r²SCAN is typically 20 to 40% too narrow, by our tests, and can be under half the real one."]}, "run_times": {"this_property": ["Our DFT code, r²SCAN single point (4 atoms, 108 k-points): 3 s on 4 vCPUs (AMD EPYC).", "Our DFT code, HSE06 single point with band energies (4 atoms, 245 k-points, bands at 4 k-points): 32 s on 16 vCPUs (AMD EPYC).", "Our DFT code, r²SCAN single point with band energies (4 atoms, 216 k-points, bands at 4 k-points): 5 s on 4 vCPUs (AMD EPYC).", "Our DFT code, r²SCAN DFPT Γ-point phonons, permittivity and Born charges with their ground state (4 atoms, 256 k-points, 1,372-point k-mesh for the density and further k-points of its own for the field's response): 28 s on 4 vCPUs (AMD EPYC).", "pydefect, finite-size charge corrections, 9 runs: 1 to 2 s each on 4 vCPUs (AMD EPYC), summing to 17 s.", "Our DFT code, HSE06 single point of the perfect supercell for the step to the valence-band top (48 atoms, 1 k-point): 11 s on 16 vCPUs (Intel Xeon).", "Our DFT code, HSE06 single point with band edges for the step to the valence-band top (4 atoms, 245 k-points): 5 s on 16 vCPUs (Intel Xeon).", "Its runs, timed or not, include those on the perfect crystal, and the semilocal search for the defect's structures."]}}